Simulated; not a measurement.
{"formula": "Te2O3F2", "space_group": "P-1", "property": "point defect", "of": {"defect": "interstitial H"}, "method": {"name": "HSE06 supercell at one k-point, with the atoms held where r²SCAN+rVV10 left them after a search in PBEsol, and corrected for its size", "program": "VASP 6.6.1, with our DFT code for the band gap and the permittivities, and pydefect 0.10.1 for the correction", "known_error": "This sort of defect wasn't checked systematically, but donors' levels deeper than 0.1 eV were 0.3 eV from measured ones on average, and anion vacancies' 0.5 eV."}, "notes": ["Charges from +1 to −1 were calculated, in a supercell of 70 atoms whose images lie 9.9 Å apart. There, at one mean-value k-point, away from Γ, VASP relaxed 14 defect structures with PBEsol, and then, with r²SCAN+rVV10, the best at each charge that the defect held. A relaxation stops, often at its first step in the second functional, once it is predicted to gain under 4 meV more in the first or 8 meV in the second, and that gain is counted. One that runs out of steps may have up to 50 meV left. The size correction (after Kumagai and Oba) uses a static permittivity of 8 to 21 by axis.", "Only its likeliest places were calculated, so a lower one may have been missed. Only the nearest neighbours are listed, so longer bonds may be left out.", "The remaining notes are on the crystal's structure and ground state.", "The gap in r²SCAN+rVV10 is typically 20 to 30% too narrow, by our tests."], "caution": "Some of these results are doubtful; see the notes after them.", "structure": {"cell": {"a": 5.073, "b": 6.225, "c": 6.821, "alpha": 98.32, "beta": 110.6, "gamma": 92.58}, "sites": [["Te", "2i", 0.1189, 0.4026, 0.2151], ["Te", "2i", 0.364, 0.0279, 0.7552], ["O", "2i", 0.0104, 0.8726, 0.7044], ["O", "2i", 0.14, 0.6838, 0.0665], ["O", "2i", 0.3874, 0.1504, 0.0699], ["F", "2i", 0.1762, 0.4606, 0.708], ["F", "2i", 0.3897, 0.8019, 0.5224]], "relaxed_in": "r²SCAN+rVV10", "starting_structure": "a calculated one from the Materials Project"}, "values": {"host_band_gap_eV": 4.66, "stable_charges": [1, -1], "transition_levels": [{"charges": "+1/-1", "above_valence_band_eV": 3.67, "below_conduction_band_eV": 0.98}]}, "ground_state": {"method": "r²SCAN+rVV10", "program": "our DFT code", "energy_above_hull_meV_per_atom": 0, "magnetic_order": "none"}, "notes_on_the_results": {"notes": ["VASP then ran HSE06 on three of the defect's structures and on the perfect cell, with the atoms held. Those are the states that were stable in r²SCAN or might become so, and the hybrid hasn't tested any other charge. The valence-band top is the perfect cell's highest level, moved by r²SCAN's step from its k-point to the true top, and the gap of 4.7 eV is HSE06's by our DFT code. These values leave out spin–orbit coupling, which narrows the ground state's gap by 0.06 eV.", "As the Fermi level rises through the gap, the defect's charge goes from +1 to −1. (+1/−1) lies 3.67 eV above the valence-band top and 0.98 eV below the conduction-band bottom. It takes more than one electron at once (negative U), and there the charge 0 lies 0.38 eV higher.", "Counting from the valence-band top, the study from r²SCAN+rVV10's energies, in the same gap, has (+1/0) at 3.35 eV; (0/−1) unsettled at 3.77 eV. That study's energy at a charge of 0 isn't plain r²SCAN's, whose self-interaction tends to spread a carrier. The trapped electron's energy is taken from its orbital, as calculated in the same structure without that carrier.", "At a charge of +1, it has 1 O at 0.99 Å. At a charge of −1, it has 1 Te at 1.65 Å and 1 O at 1.95 Å, and one F atom has moved 1.1 Å away from it.", "With self-interaction taken out, the study in r²SCAN traps an electron 1.31 eV from the conduction-band bottom, at a charge of 0. Methods can differ by half an eV or more on such a carrier, even on one structure.", "HSE06 often makes so wide a gap too narrow, by a few tenths of an eV or, in the widest, by over 2 eV, so levels may lie further from one edge or both than is given, and one just inside the true gap may be missed."]}, "run_times": {"this_property": ["Our DFT code, r²SCAN single point (14 atoms, 48 k-points): 10 s on 4 vCPUs (AMD EPYC).", "Our DFT code, r²SCAN single point (14 atoms, 210 k-points): 9 s on 16 vCPUs (AMD EPYC).", "Our DFT code, r²SCAN single point with band energies, 2 runs (14 atoms): 8 s (112 k-points, bands at 4 k-points) and 11 s (48 k-points, bands at 179 k-points) on 16 vCPUs (AMD EPYC).", "Our DFT code, r²SCAN single point with band energies, 2 runs (14 atoms, 48 k-points): 11 s (bands at 15 k-points) and 12 s (bands at 38 k-points) on 4 vCPUs (AMD EPYC).", "Our DFT code, HSE06 single point with band energies (14 atoms, 36 k-points, bands at 6 k-points): 83 s on 16 vCPUs (AMD EPYC).", "Our DFT code, r²SCAN DFPT Γ-point phonons, permittivity and Born charges with their ground state (14 atoms, 48 k-points, further k-points of its own for the field's response): 34 s on 16 vCPUs (AMD EPYC).", "pydefect, finite-size charge corrections, 23 runs: 2 to 4 s each on 4 vCPUs, summing to 58 s.", "Its runs, timed or not, include those on the perfect crystal, and the semilocal search for the defect's structures."]}}